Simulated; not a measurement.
{"formula": "CaIr3B2", "space_group": "P6/mmm", "property": "electric field gradients and quadrupole couplings", "method": {"name": "r²SCAN", "program": "dft", "known_error": "These runs use's own PAW data, which differ from the ground state's."}, "notes": ["The gradients are for atoms at rest. Vzz is the tensor's principal value of largest size. A coupling is the size of eQVzz/h, for the isotope's tabulated quadrupole moment Q (Stone, IAEA, INDC(NDS)-0833, 2021).", "Spin–orbit coupling is left out, which can move the gradients at and beside Ir. In our tests it moved some heavy elements' by next to nothing, and Bi's in Bi₂Se₃ by over half."], "caution": "Some of these results are doubtful; see the notes after them.", "values": {"sites": {"Ca": {"Vzz_1e21_V_per_m2": 4.82, "asymmetry": 0.0, "isotope": "43Ca", "quadrupole_coupling_size_MHz": 4.75, "highest_NQR_line_MHz": 1.02}, "Ir": {"Vzz_1e21_V_per_m2": 7.02, "asymmetry": 0.39, "Vzz_axis": "at right angles to c", "isotope": "191Ir", "quadrupole_coupling_size_MHz": 138, "highest_NQR_line_MHz": 71.0}, "B": {"Vzz_1e21_V_per_m2": 0.18, "asymmetry": 0.0, "isotope": "11B", "quadrupole_coupling_size_MHz": 0.173, "highest_NQR_line_MHz": 0.086}}}, "structure": {"cell": {"a": 5.607, "c": 2.922}, "sites": [["Ca", "1a", 0, 0, 0], ["Ir", "3g", 0.5, 0, 0.5], ["B", "2c", "1/3", "2/3", 0]], "relaxed_in": "r²SCAN", "starting_structure": "a calculated one, made by putting other elements into a structure from the Materials Project or the Crystallography Open Database and relaxing it with the learned potential PET-OMat"}, "ground_state": {"method": "r²SCAN", "program": "dft", "energy_above_hull_meV_per_atom": 10, "magnetic_order": "none"}, "notes_on_the_results": {"notes": ["By Löwdin's projections in the DFT code, Ir's d orbitals hold 7.90 electrons, and dxy + dx²−y² − (dxz + dyz)/2 − dz² is −0.48, with z along the axis of Vzz. These counts move charge from anions to cations, so they compare only between sites with like neighbours, and to about 0.03 electron. A positive imbalance makes Vzz more positive, but uneven p orbitals, which aren't counted, often outweigh it.", "The gradient at Ir is less sure than the known error says.", "At Ca and B, a coarser mesh of k-points may change the gradient by up to a quarter, or by 0.04 × 10²¹ V/m² where it is small."]}, "run_times": {"this_property": ["r²SCAN single point with electric field gradients (6 atoms, 6,300 k-points): 58 s on 4 vCPUs (Intel Xeon).", "r²SCAN single point with electric field gradients on a coarser k-mesh as a check (6 atoms, 3,168 k-points): 30 s on 4 vCPUs (Intel Xeon).", "r²SCAN single point (6 atoms, 1,377 k-points): 11 s on 4 vCPUs (AMD EPYC).", "Together these used 6.6 vCPU-minutes."]}}